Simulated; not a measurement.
{"formula": "AgPb2IBr4", "space_group": "C2/m", "property": "refractive index and optical absorption", "method": {"name": "r²SCAN with spin–orbit coupling, by independent particles, with the shift that would give HSE06's gap without the coupling, and without excitons, local fields or phonons", "program": "dft", "known_error": "In our tests it missed 15 measured gaps of compounds of Tl, Pb or Bi by 0.4 eV on average, mostly too low, and eight refractive indices were 4% too high."}, "notes": ["Each transition is smeared by 0.1 eV, which limits how well an onset is placed.", "In our tests on five halides of Tl or Pb, HSE06's gap with the coupling was 0.4 to 1.0 eV narrower than the measured one.", "The remaining notes are on the crystal's structure and ground state.", "r²SCAN+rVV10 puts Cu's and Ag's filled d levels too high, so such a compound's gap is typically 1 to 2 eV too narrow, and can close.", "With spin–orbit coupling a gap in r²SCAN+rVV10 is usually too narrow, so it needn't be nearer the real one than the gap without."], "caution": "The crystal's structure or ground state is in some doubt; see the notes after the results.", "structure": {"cell": {"a": 13.337, "b": 4.263, "c": 9.236, "beta": 113.01}, "sites": [["Ag", "2a", 0, 0, 0], ["Pb", "4i", 0.1883, 0, 0.728], ["I", "2d", 0, 0.5, 0.5], ["Br", "4i", 0.1663, 0, 0.309], ["Br", "4i", 0.3745, 0, 0.0575]], "relaxed_in": "r²SCAN+rVV10", "starting_structure": "a calculated one from the Alexandria database"}, "values": {"refractive_index_at_long_wavelengths": 2.53, "electronic_permittivity": 6.39, "refractive_index_at_589_nm": 2.81, "refractive_index_at_589_nm_by_polarisation": {"at 25° from c": 2.58, "along b": 2.91, "at 48° from a": 2.92}, "birefringence_at_long_wavelengths": 0.238, "birefringence_at_589_nm": 0.342, "abbe_number": null, "onset_of_direct_absorption_at_1_per_μm_eV": 2.59, "onset_above_band_gap_eV": 0.1, "onset_of_direct_absorption_at_10_per_μm_eV": 2.87, "direct_absorption_at_589_nm_per_μm": 0, "efficiency_of_an_ideal_solar_cell_0.5_μm_thick_by_direct_absorption_percent": 10.1}, "ground_state": {"method": "r²SCAN+rVV10", "program": "dft", "energy_above_hull_meV_per_atom": 29, "magnetic_order": "none"}, "notes_on_the_results": {"notes": ["Every transition is moved up by 0.46 eV, which without the coupling would make the least direct gap 3.38 eV, as in HSE06. The coupling narrows r²SCAN's least direct gap by 0.80 eV, to 2.13 eV, which the shift makes 2.58 eV. It narrows r²SCAN's band gap by 0.76 eV, and the same change turns the 3.26 eV in HSE06 into 2.49 eV.", "Some polarisation reaches 1 per μm at 2.58 eV, and at 2.67 eV all of them do, a spread of 0.09 eV. The first polarisation lies at 55° from a and the last at 32° from a, 87° apart.", "Up to 10 eV, the mean ε₂, smoothed by 0.1 eV, has peaks of 7.9 at 3.5 eV and 8.5 at 4.9 eV.", "The mean index rises by 0.3785 from 656 to 486 nm, for an Abbe number of 4.8, which doesn't count, since the crystal absorbs at or near those wavelengths.", "Sunlight (AM1.5G) offers 6.3 mA/cm² above the band gap of 2.49 eV, of which a film 500 nm thick on a mirror, with no reflection at its front, absorbs 5.0 by direct transitions. With only the radiative loss of a perfect absorber with that gap, a film's efficiency would be 10.1%.", "Without the coupling, by the same functional and shift, absorption would reach 1 per μm at 3.44 eV, which is 0.18 eV above its band gap of 3.26 eV; the index at 589 nm would be 2.60; the Abbe number would be 10.8; a film's efficiency would be 1.5%.", "The remaining notes are on the crystal's structure and ground state.", "The crystal's relaxation moved far from the starting structure."]}, "run_times": {"this_property": ["r²SCAN single point, 2 runs (8 atoms): 10 s (36 k-points) and 25 s (180 k-points) on 4 vCPUs (Intel Xeon).", "r²SCAN single point with band energies, 3 runs (8 atoms, 36 k-points): from 11 s (bands at 20 k-points) to 27 s (bands at 90 k-points) on 4 vCPUs (Intel Xeon), summing to 56 s.", "HSE06 single point with band energies (8 atoms, 36 k-points, bands at 7 k-points): 20 s on 16 vCPUs (Intel Xeon).", "r²SCAN+SOC single point with band energies (8 atoms, 36 k-points, with a search for the band edges over many further k-points): 11 s on 16 vCPUs (Intel Xeon).", "r²SCAN+SOC single point with independent-particle optics (8 atoms, 72 k-points, 1,944-point k-mesh for the optics, 178 bands): 8.7 min on 16 vCPUs (Intel Xeon).", "r²SCAN single point with independent-particle optics (8 atoms, 72 k-points, 1,944-point k-mesh for the optics, 89 bands): 78 s on 16 vCPUs (Intel Xeon).", "r²SCAN single point with independent-particle optics (8 atoms, 81 k-points, 89 bands, k·p interpolation between the k-points): 90 s on 4 vCPUs (Intel Xeon).", "Together these used 3.0 vCPU-hours."]}}